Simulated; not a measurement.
{"formula": "Ba2YCr3O7", "space_group": "Pmmm", "property": "dielectric response", "method": {"name": "r²SCAN+U (U = 1 eV on Cr) finite displacements for the vibrations and the Born charges, by forces and Berry phases, and HSE06 perturbation theory for the electronic permittivity, at 0 K, in its magnetic order", "program": "dft", "known_error": "In our tests of this method on magnetic insulators in which HSE06 gave a value, most of them with a U, the electronic permittivity was typically 5% from the measured one (12 crystals, whose mean errors reached 10%), and the static one typically 7% (15, many measured at room temperature, whose mean errors reached 21%)."}, "notes": ["Perturbation theory here doesn't take r²SCAN with spin, so the electronic permittivity is HSE06's, on the same structure.", "The indices and the reflectance, at normal incidence, hold well below the gap and above the vibrations, and the polarisability is by Clausius and Mossotti's relation. A single permittivity is a mean over directions, and the single index and the reflectance follow from the mean electronic permittivity. The principal indices are listed lowest first, and the birefringence is their spread.", "Tensors have x along a and y in the plane of a and b, and a Born tensor is that of the atom at its site's listed position, with a row for each direction of the field. An element's sites are numbered in the structure's order.", "The listed frequencies are harmonic, at Γ and transverse, with each degenerate set given once. Stability away from Γ wasn't calculated.", "The remaining notes are on the crystal's structure and ground state.", "In our tests on oxides, the gap in r²SCAN with a U missed measured ones by 0.5 eV on average, and was about as often too wide as too narrow.", "r²SCAN+U can choose the wrong magnetic order, or give one to a crystal that really has none."], "caution": "Some of these results are doubtful; see the notes after them.", "values": {"static_permittivity": 19.0, "electronic_permittivity": 5.66, "ionic_permittivity": 13.4, "refractive_index": 2.38, "principal_refractive_indices": [2.213, 2.309, 2.597], "birefringence": 0.383, "reflectance_below_the_gap": 0.166, "electronic_polarisability_Å3_per_formula_unit": 25.4, "static_permittivity_tensor": [[16.4, 0, 0], [0, 15.8, 0], [0, 0, 24.9]], "electronic_permittivity_tensor": [[5.33, 0, 0], [0, 4.9, 0], [0, 0, 6.74]], "born_charges_e": [{"site": "Ba", "mean": 3.06, "tensor": [[3.26, 0, 0], [0, 2.72, 0], [0, 0, 3.2]]}, {"site": "Y", "mean": 3.16, "tensor": [[4.1, 0, 0], [0, 4.06, 0], [0, 0, 1.33]]}, {"site": "Cr1", "mean": 2.49, "tensor": [[-0.44, 0, 0], [0, 3.33, 0], [0, 0, 4.59]]}, {"site": "Cr2", "mean": 3.21, "tensor": [[2.99, 0, 0], [0, 2.95, 0], [0, 0, 3.7]]}, {"site": "O1", "mean": -2.61, "tensor": [[-1.46, 0, 0], [0, -3.85, 0], [0, 0, -2.52]]}, {"site": "O2", "mean": -2.27, "tensor": [[-3.44, 0, 0], [0, -2.14, 0], [0, 0, -1.25]]}, {"site": "O3", "mean": -2.28, "tensor": [[-2.2, 0, 0], [0, -3.4, 0], [0, 0, -1.25]]}, {"site": "O4", "mean": -3.24, "tensor": [[-1.71, 0, 0], [0, -1.9, 0], [0, 0, -6.1]]}], "infrared_active_frequencies_cm-1": [92, 95, 139, 141, 170, 182, 185, 198, 226, 228, 257, 269, 316, 342, 347, 362, 422, 430, 529, 538, 602], "permittivity_that_each_adds": [0.13, 0.03, 0.93, 1.19, 0.98, 0.79, 1.38, 0.36, 0.92, 0.0, 0.06, 0.3, 0.22, 1.75, 0.87, 0.56, 1.13, 0.64, 0.35, 0.4, 0.4], "other_optical_frequencies_cm-1": [72, 84, 133, 165, 171, 224, 245, 297, 368, 370, 389, 438, 536, 600, 628], "highest_polar_longitudinal_frequency_cm-1": 687}, "structure": {"cell": {"a": 3.884, "b": 3.96, "c": 11.391}, "sites": [["Ba", "2q", 0, 0, 0.3191], ["Y", "1a", 0, 0, 0], ["Cr", "1h", 0.5, 0.5, 0.5], ["Cr", "2t", 0.5, 0.5, 0.1471], ["O", "1d", 0.5, 0, 0.5], ["O", "2r", 0, 0.5, 0.1246], ["O", "2s", 0.5, 0, 0.125], ["O", "2t", 0.5, 0.5, 0.3233]], "relaxed_in": "r²SCAN+U (U = 1 eV on Cr)", "starting_structure": "a calculated one from the Materials Project"}, "ground_state": {"method": "r²SCAN+U", "program": "dft", "energy_above_hull_meV_per_atom": 54, "magnetic_order": "antiferromagnetic"}, "notes_on_the_results": {"notes": ["Of the 13.4 that the ions add to the mean permittivity, 1.75 comes from the vibration at 342 cm⁻¹ (kinetic energy 66% O and 29% Cr), 1.38 from that at 185 cm⁻¹ (45% Y, 28% Cr and 24% O) and 1.19 from that at 141 cm⁻¹ (53% Ba, 22% Cr and 21% O). The lowest vibration that adds 0.1 or more is at 92 cm⁻¹ (39% Y, 33% Ba, 17% Cr and 12% O), and adds 0.13. The polar vibrations' mean frequency, weighted by what each adds and taken over inverse squares, is 212 cm⁻¹.", "The lowest optical vibration's kinetic energy is 88% Ba, and the highest one's 92% O.", "Where the gap without exact exchange is narrow or closed, as it is here, HSE06's electronic permittivity can be far off.", "The structure's symmetry forbids piezoelectricity.", "A comparison in PBEsol, with a U of 2.8 eV on Cr, on the crystal relaxed again, gave no result. One of its runs stopped before its end. That relaxation, and any run in PBEsol with phonons or Berry phases, count in this record's times, but not in its values.", "The remaining notes are on the crystal's structure and ground state.", "The lowest calculated mixture of competing phases rests on the fitted energy of Cr, with which that metal's compounds are usually off by 0.1 eV for each of its atoms, and seldom by over 0.3. Alloys and other metal-rich compounds of Cr are left out in r²SCAN+U, and one of them might lower the mixture."]}, "run_times": {"this_property": ["r²SCAN+U finite-difference Γ-point phonons with their ground state (26 atoms, 64 k-points, spin-polarised): 8.6 min on 16 vCPUs (AMD EPYC).", "r²SCAN+U single point with Berry-phase polarisation, 22 runs (26 atoms, 196 k-points, spin-polarised): 40 s to 6.4 min each on 16 vCPUs, summing to 49 min.", "HSE06 single point (26 atoms, 32 k-points, spin-polarised): 4.6 min on 16 vCPUs (Intel Xeon).", "HSE06 DFPT permittivity and Born charges with their ground state (26 atoms, 32 k-points, further k-points of its own for the field's response, spin-polarised): 42 min on 32 vCPUs (Intel Xeon).", "PBEsol+U single point, 2 runs (26 atoms, 32 k-points, spin-polarised): 25 to 26 s each on 4 vCPUs (AMD EPYC).", "PBEsol+U single point (26 atoms, 144 k-points, spin-polarised): 21 s on 16 vCPUs (AMD EPYC).", "PBEsol+U search for the lowest filling of the orbitals (26 atoms, 8 k-points, spin-polarised, light settings): 17 s on 4 vCPUs (AMD EPYC).", "PBEsol+U relaxation (26 atoms, 72 k-points, spin-polarised, 6 steps): 29 s on 16 vCPUs (AMD EPYC).", "PBEsol+U single point with band energies, 2 runs (26 atoms, 144 k-points, spin-polarised): 22 s (bands at 24 k-points) and 25 s (bands at 40 k-points) on 16 vCPUs (AMD EPYC).", "PBEsol+U DFPT Γ-point phonons, permittivity and Born charges with their ground state, unfinished (26 atoms, 64 k-points, spin-polarised): 3.1 h on 16 vCPUs (Intel Xeon).", "Together these used 90 vCPU-hours."]}}